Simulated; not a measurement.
{"formula": "TeO2", "space_group": "P4_12_12", "property": "a dopant's or impurity's charge states, levels and formation energy", "of": {"defect": "Ca on Te's site"}, "series": ["Guests on Te's site in TeO2 (P4_12_12)", "Ca on Te's site in different crystals"], "results": {"r²SCAN": {"method": {"name": "r²SCAN supercell at one k-point, searched from several starting structures in PBEsol, corrected for its size, and set against HSE06's band edges, with the energies of the states that are stable or nearly so from a larger supercell of 96 atoms", "program": "VASP 6.6.1 for the supercells and the alignment of the band edges, and our DFT code for the host's permittivities, gap in HSE06 and competing phases, with our own scripts for the search, the relaxations and the size correction", "known_error": "As it's run here, against 16 measured levels of s and p elements on a site (12 in Si or Ge), this method was 0.09 eV off on average, or 7% of the gap (34% at worst), where guessing mid-gap is 31% off. That passed our mark. It gave no value for 2 more. The tests of the method as it's run here weren't blind: the calculation, and our rules for which values count, were refined after results on those cases had been seen, though nothing was fitted to them. Formation energies were checked only for 8 interstitial 3d metals in Si, and were 0.43 eV (16%) from measured ones on average, and mostly too low.", "formation_energies": "They are VASP's, all lowered by 0.06 eV, which is our DFT code's difference from it on single points at a charge of −2, each with its own elements. That is because VASP's PAW files here are lighter."}, "values": {"host_band_gap_in_HSE06_eV": 4.17, "stable_charges": [0, -2], "further_charges_may_be_stable": true, "transition_levels": [{"charges": "0/-2", "above_valence_band_eV": 1.26, "below_conduction_band_eV": 2.91}], "formation_energy_with_fermi_level_at_valence_band_top_eV": {"0": 2.79, "-1": 4.27, "-2": 5.31}, "formation_energy_with_fermi_level_in_mid_gap_eV": 1.14, "growth_for_these_energies": {"favours_the_defect": "most", "chemical_potentials_from_elements_at_0_K_eV": {"Ca": -6.73, "Te": -0.97}, "in_equilibrium_with": ["solid CaTe₃O₈ from the Materials Project"]}, "capture_of_a_carrier": {"charge_before": 0, "captures": "electron", "zero_phonon_line_eV": 2.69, "relaxation_energy_eV": 1.45, "mean_phonon_energy_meV": 57, "huang_rhys_factor": 25.4, "classical_barrier_to_nonradiative_capture_eV": 0.27, "emission_peak_if_radiative_eV": 1.25, "emission_width_at_300_K_eV": 0.76}}, "bader_charges": {"method": "Bader's partition of r²SCAN's density in our DFT code, on VASP's structures and spins, in units of e. They are usually much smaller than formal charges.", "by_the_cell's_charge": {"0": {"guest": 1.67, "atom_that_it_replaces": 2.48, "nearest_neighbours": [{"element": "O", "count": 5, "mean_charge": -1.25, "in_the_perfect_crystal": -1.24}]}, "−2": {"guest": 1.64, "atom_that_it_replaces": 2.48, "nearest_neighbours": [{"element": "O", "count": 6, "mean_charge": -1.27, "in_the_perfect_crystal": -1.24}]}}}, "second_code": {"method": "Our DFT code repeated the stable states in r²SCAN as single points on VASP's structures and spins, with its own PAW files and its own energies of the elements. It then searched each for a lower electronic state, with the spin free and the atoms held. The structures, the band edges, any change in a larger supercell and any hydrogen-like estimate are taken from the first calculation, so those aren't checked.", "levels_above_valence_band": {"(0/−2)": {"VASP_eV": 1.26, "dft_eV": 1.26, "difference_as_percent_of_the_gap": 0.2}}, "formation_energy_from_the_elements_in_mid_gap": {"VASP_eV": -4.56, "dft_eV": -4.62, "difference_as_percent": -1.3}, "search_by_charge": {"0": "It found no state more than 0.05 eV lower.", "−2": "It found no state more than 0.05 eV lower."}}, "g0w0": {"method": "Our DFT code ran G₀W₀ from r²SCAN, without spin–orbit coupling, on the host's own cell, with a k-mesh of 3×3×2, and on the defect's closed shells, with the supercell's 48 sites and one k-point. A closed shell's quasiparticle gives the level with the atoms held, and our own code corrects that for the cell's size, taking its charge as a point. VASP's energy of the relaxation that follows is added where an electron leaves, and subtracted where one arrives. A level that takes several electrons at once is the mean of its steps. These levels weren't converged in the cell's size or checked against measurements, and a d or f level can depend strongly on the functional from which G₀W₀ starts.", "host's_gap_eV": 4.62, "levels": {"(0/−2)": {"r²SCAN's_level_as_percent_of_HSE06's_gap": 30, "G₀W₀'s_level_above_its_valence_band_eV": 1.38, "as_percent_of_its_gap": 30, "steps": [{"from_charge": 0, "to_charge": -1, "G₀W₀'s_level_with_the_atoms_held_eV": 3.66, "r²SCAN's_relaxation_energy_in_the_first_supercell_eV": 1.5, "change_in_a_larger_supercell_eV": -0.27}, {"from_charge": -2, "to_charge": -1, "G₀W₀'s_level_with_the_atoms_held_eV": 0.46, "r²SCAN's_relaxation_energy_in_the_first_supercell_eV": 0.45, "change_in_a_larger_supercell_eV": -0.04}]}}}}, "HSE06": {"method": {"name": "HSE06 supercell at one k-point, with the atoms relaxed from where r²SCAN left them after a search in PBEsol, and corrected for its size, with r²SCAN's changes of energy in a larger supercell of 96 atoms", "program": "Our DFT code, after the semilocal runs in VASP 6.6.1, with our own scripts for the search, the relaxations and the size correction", "known_error": "As it's run here, against 18 measured levels of s and p elements on a site (13 in Si or Ge), this method was 0.08 eV off on average, or 9% of the gap (36% at worst), and mostly too high, where guessing mid-gap is 32% off. That passed our mark. The tests of the method as it's run here weren't blind: the calculation, and our rules for which values count, were refined after results on those cases had been seen, though nothing was fitted to them."}, "values": {"host_band_gap_eV": 4.2, "stable_charges": [0, -2], "further_charges_may_be_stable": true, "transition_levels": [{"charges": "0/-2", "above_valence_band_eV": 1.2, "below_conduction_band_eV": 3.0}]}}, "DD-RSH-CAM": {"method": {"name": "DD-RSH-CAM supercell at one k-point, with the atoms relaxed from where r²SCAN left them after a search in PBEsol, and corrected for its size, with r²SCAN's changes of energy in a larger supercell of 96 atoms", "program": "Our DFT code, after the semilocal runs in VASP 6.6.1, with our own scripts for the search, the relaxations and the size correction", "known_error": "As it's run here, against 16 measured levels of s and p elements on a site (13 in Si or Ge), this method was 0.10 eV off on average, or 10% of the gap (42% at worst), and mostly too high, where guessing mid-gap is 31% off. That passed our mark. It gave no value for 2 more. The tests of the method as it's run here weren't blind: the calculation, and our rules for which values count, were refined after results on those cases had been seen, though nothing was fitted to them."}, "values": {"host_band_gap_eV": 4.97, "stable_charges": [0, -2], "further_charges_may_be_stable": true, "transition_levels": [{"charges": "0/-2", "above_valence_band_eV": 1.65, "below_conduction_band_eV": 3.32}]}}}, "formation_energy_from_the_elements_in_mid_gap": {"about": "The guest comes from its element at 0 K, and any atom that it replaces returns to its own, so no compound limits their chemical potentials. The Fermi level is in the middle of HSE06's gap, and each method has its own lowest charge there. The elements have r²SCAN's structures and magnetic orders in each method, but for weak moments and moves worth under 0.05 eV, and any change that r²SCAN found in a larger supercell is added in each. Unless it's noted otherwise, the r²SCAN and rev-vdW-DF2 values are VASP's, shifted by our DFT code's difference from it on single points in r²SCAN. The HSE06 value comes from the same code and supercells as its levels, with no dispersion forces. The rev-vdW-DF2 value comes from single points in VASP on r²SCAN's structures and spins, at each charge within 0.5 eV of the lowest in r²SCAN. HSE06's and rev-vdW-DF2's formation energies haven't been checked against measurements.", "r²SCAN": {"program": "VASP, shifted towards our DFT code", "charge": -2, "energy_eV": -4.62}, "HSE06": {"program": "our DFT code", "charge": -2, "energy_eV": -4.61, "by_charge_with_fermi_level_at_valence_band_top_eV": {"0": -2.81, "−2": -0.42}}, "rev-vdW-DF2": {"program": "VASP, shifted towards our DFT code", "charge": -2, "energy_eV": -4.52}, "agreement": {"on_the_sign": "they agree", "spread_eV": 0.1, "spread_as_percent_of_the_mean_size": 2}}, "explaining_quantities": {"about": "These are for the first supercell, and the charges that came out stable, except those whose energy is only an estimate. Each functional relaxes from the last one's structure, and stops once it's predicted to gain under 8 meV more (16 in r²SCAN, after its first step), so distances may be a few hundredths of an Å off its own minimum, or still the last one's. One k-point can split bonds that should be equal, by as much as 6% for a soft centre in a narrow gap, and so a splitting of that size doesn't show a real distortion. A guest's move off its site may be false too. Orbitals are Kohn–Sham ones at the supercell's one k-point, which misses the band edges, and count from that functional's own valence-band top with no correction for the cell's charge, so they aren't transition levels. The nearest atoms needn't all be bonded.", "host_band_edges_on_r²SCAN's_structure_with_the_mean_potentials_aligned": {"r²SCAN": {"valence_band_top_eV": 0.0, "conduction_band_bottom_eV": 3.41}, "HSE06": {"valence_band_top_eV": -0.56, "conduction_band_bottom_eV": 3.61}}, "host_static_permittivity_in_r²SCAN_principal_values": [19.5, 19.5, 24.2], "r²SCAN": {"moments_and_shares": "within VASP's atomic spheres", "nearest_atoms_of_the_replaced_atom_Å": {"O": [1.88, 1.88, 2.12, 2.12]}, "by_charge": {"0": {"nearest_atoms_Å": {"O": [2.27, 2.28, 2.33, 2.51, 2.65, 2.79]}, "guest_off_its_site_Å": 0.46, "largest_move_of_a_host_atom_Å": 1.05, "the_cell's_moment_μB": 0, "highest_filled_orbital": {"eV": 0.09, "percent_on_the_guest": 0}, "lowest_empty_orbital": {"percent_on_the_guest": 0}}, "-2": {"nearest_atoms_Å": {"O": [2.29, 2.29, 2.67, 2.73]}, "guest_off_its_site_Å": 0.37, "largest_move_of_a_host_atom_Å": 0.29, "the_cell's_moment_μB": 0, "highest_filled_orbital": {"eV": 0.14, "percent_on_the_guest": 0}, "lowest_empty_orbital": {"eV": 3.43, "percent_on_the_guest": 0}}}}, "HSE06": {"moments_and_shares": "Hirshfeld's and Voronoi's, in our DFT code", "nearest_atoms_of_the_replaced_atom_Å": {"O": [1.87, 1.87, 2.11, 2.11]}, "by_charge": {"0": {"nearest_atoms_Å": {"O": [2.31, 2.51, 2.67, 2.82]}, "guest_off_its_site_Å": 0.46, "largest_move_of_a_host_atom_Å": 1.07, "the_cell's_moment_μB": 0, "highest_filled_orbital": {"eV": 0.03, "percent_on_the_guest": 0}, "lowest_empty_orbital": {"eV": 3.35, "percent_on_the_guest": 0}}, "-2": {"nearest_atoms_Å": {"O": [2.25, 2.28, 2.28, 2.68, 2.73]}, "guest_off_its_site_Å": 0.38, "largest_move_of_a_host_atom_Å": 0.29, "the_cell's_moment_μB": 0, "highest_filled_orbital": {"eV": 0.06, "percent_on_the_guest": 0}, "lowest_empty_orbital": {"eV": 4.26, "percent_on_the_guest": 0}}}}, "DD-RSH-CAM": {"moments_and_shares": "Hirshfeld's and Voronoi's, in our DFT code", "nearest_atoms_of_the_replaced_atom_Å": {"O": [1.85, 1.85, 2.09, 2.09]}, "by_charge": {"0": {"nearest_atoms_Å": {"O": [2.24, 2.25, 2.27, 2.51, 2.74]}, "guest_off_its_site_Å": 0.48, "largest_move_of_a_host_atom_Å": 1.12, "the_cell's_moment_μB": 0, "highest_filled_orbital": {"eV": -0.03, "percent_on_the_guest": 0}, "lowest_empty_orbital": {"eV": 4.38, "percent_on_the_guest": 0}}, "-2": {"nearest_atoms_Å": {"O": [2.22, 2.23, 2.27, 2.27, 2.72, 2.78]}, "guest_off_its_site_Å": 0.37, "largest_move_of_a_host_atom_Å": 0.3, "the_cell's_moment_μB": 0, "highest_filled_orbital": {"eV": -0.09, "percent_on_the_guest": 0}, "lowest_empty_orbital": {"eV": 5.01, "percent_on_the_guest": 0}}}}}, "structure": {"host": {"relaxed_in": "r²SCAN", "relaxed_by": "our DFT code", "cell": {"a": 4.844, "c": 7.703}, "sites": [["Te", "4a", 0.0299, 0.0299, 0], ["O", "8b", 0.1388, 0.2619, 0.1841]], "starting_structure": "a measured one from the Crystallography Open Database"}, "defect_in_r²SCAN": {"supercell_vectors_Å": [[-9.689, 0.0, 0.0], [0.0, -9.689, 0.0], [-4.844, -4.844, 7.703]], "the_16_nearest_atoms_from_the_guest_by_charge_Å": {"0": [["O", -1.12, 1.93, -0.4], ["O", 1.98, -1.03, 0.46], ["O", 1.31, 0.89, -1.71], ["O", -0.49, -0.97, -2.27], ["O", -1.21, -0.56, 2.29], ["O", 0.8, 1.1, 2.43], ["O", -0.87, -2.79, -0.44], ["O", -2.98, -1.04, 0.5], ["Te", -2.1, -2.33, -1.82], ["Te", -0.06, -0.02, 3.63], ["Te", 0.02, 0.13, -3.71], ["Te", 2.49, -2.03, 1.92], ["Te", -2.14, 2.48, -1.82], ["O", 1.28, -1.45, 3.31], ["O", 0.95, -3.42, 1.49], ["O", -3.48, 0.88, -1.4]], "-2": [["O", 1.33, 0.79, -1.64], ["O", 0.8, 1.29, 1.68], ["O", -1.2, 1.9, -0.46], ["O", 1.88, -1.22, 0.48], ["O", -0.6, -1.07, -2.37], ["O", -1.13, -0.57, 2.42], ["O", -0.97, -2.86, -0.48], ["O", -2.89, -0.99, 0.51], ["Te", -2.16, -2.4, -1.89], ["Te", -2.43, -2.15, 1.93], ["Te", -2.23, 2.44, -1.87], ["Te", 2.41, -2.22, 1.92], ["Te", -0.07, 0.05, -3.83], ["Te", 2.5, 2.21, -1.93], ["Te", 0.03, -0.04, 3.85], ["Te", 2.18, 2.5, 1.97]]}}}, "notes": {"on all the methods": ["Charges from 0 to −2 were calculated, in a supercell of 48 atoms whose images lie 9.7 Å apart. There, at one mean-value k-point, away from Γ, VASP relaxed 23 defect structures with PBEsol, and then, with r²SCAN, the best at each charge that the defect held. A relaxation stops, often at its first step in the second functional, once it is predicted to gain under 4 meV more in the first or 8 meV in the second (16 after its first step), and that gain is counted. One that runs out of steps may have up to 50 meV left. The size correction (after Kumagai and Oba) uses a static permittivity of 19 to 24 by axis. Of the structures in PBEsol, 12 began from random distortions, at charges of 0, −1 and −2. Where PBEsol left other forms near the best there, the lowest few were relaxed in r²SCAN too. That stage found no clearly lower state that is counted.", "No run was made at a positive charge, since the search stops where PBEsol shows no level of the defect's own for more holes, so such a state isn't ruled out.", "This Ca has no valence electron left to give once the defect's charge is −2, so at 0 the further holes are on the host's atoms.", "Only the nearest neighbours are listed, so longer bonds may be left out.", "Every value leaves out spin–orbit coupling, which in r²SCAN narrows the host's gap by 0.09 eV (3%).", "The host was relaxed with its symmetry kept. On a coarser k-mesh that both codes took, VASP's gap with the supercell's PAW files differs from our DFT code's in HSE06 by +0.014 eV (+0.3%), and in DD-RSH-CAM by −0.061 eV (−1.2%). The conduction-band bottom is set by our DFT code's gap, so depths below it from VASP's cells would change by as much against VASP's own.", "DD-RSH-CAM's share of exact exchange comes from the electronic permittivity in r²SCAN, and wasn't made self-consistent. Fitted to the screening in the random-phase approximation on r²SCAN's bands, its inverse range is 1.34 Å⁻¹.", "The search can still miss a lower structure. In 91 settled defects of a random sample, twelve further random starting structures at each charge that they held lowered the least energy at some Fermi level by over 0.1 eV in 11, in r²SCAN's first supercell. The median of those falls was 0.4 eV (17% of the gap), and the largest 1.9 eV. Counting unstable charges too, 27 of 424 states fell by over 0.1 eV. This record's values include no such further random structures.", "To scale any error here, 0.1 eV is 2.4% of this crystal's gap in HSE06. The tests and other runs of ours that the methods' notes cite mostly used earlier builds of the programs."], "on r²SCAN": ["Aligned by the mean electrostatic potential, HSE06's valence-band top lies 0.56 eV below r²SCAN's, and its conduction-band bottom 0.20 eV above r²SCAN's, whose gap is 3.41 eV with the supercell's settings. Unless it is said below, a deep level stays put while those edges move, so its depth changes by that edge's shift.", "With r²SCAN, VASP also relaxed the states that are stable or nearly so in a larger supercell, of 96 atoms whose images lie 12.4 Å apart, and corrected them likewise. That changed their energies by +0.25 eV at 0, −0.03 eV at −1, +0.03 eV at −1 with the hole trapped and −0.06 eV at −2. The results include those changes, while the structures are the first cell's. Any other charge takes the change of the nearest one that was repeated without a trapped carrier. Counting from the valence-band top, the first cell alone gave (0/−2) at 1.41 eV. A still larger cell might move (0/−2) by up to as much again, either way.", "The level (0/−2) takes more than one electron at once (negative U), and there the charge −1 lies 0.22 eV higher.", "At a charge of 0, it has 5 O at 2.27 to 2.65 Å, where Te had 4 O at 1.88 to 2.13 Å (of which 1 O is now 2.79 Å away), and lies 0.5 Å off the site, and one O atom has moved 1.0 Å away from the defect's site.", "At a charge of 0 the defect can capture an electron from the conduction-band bottom, which frees 2.69 eV. The atoms then move, by 4.9 amu^½ Å in mass-weighted distance, and give 1.45 eV to phonons, so the emission peaks at 1.25 eV. That relaxation includes its change of −0.05 eV from the first supercell to the larger one in r²SCAN, since that cell changed the two charges' energies unequally. Of the first supercell's 1.50 eV, 0.26 eV is the correction for the cell's size, mostly for the ions' polarisation beyond it. The motion and its forces are only those within the cell. By the forces that set off that motion, the phonons' mean energy is 57 meV, and so the Huang–Rhys factor is 25. That makes the band 0.68 eV wide at half its height in the cold, and 0.76 eV at 300 K. The two states' parabolas cross 0.27 eV up, which is the classical barrier to capture without light. Any error in HSE06's gap passes into these energies. This capture is at the level (0/−1), 1.47 eV above the valence-band top and 2.69 eV below the conduction-band bottom. That isn't among the levels above, since the state at a charge of −1 misses being stable by 0.22 eV where it comes nearest. In that state, with one unpaired electron and 71% of the atoms' spin on two O and one Te, it has 6 O at 2.28 to 2.64 Å, where Te had 4 O at 1.88 to 2.13 Å, and lies 0.4 Å off the site. Stiff modes rule the phonons' mean energy, so the Huang–Rhys factor is a lower bound. The electron is taken from its band's edge, though by this method it first traps itself in this crystal, by 0.48 eV, which would lower the zero-phonon line by as much. In our tests of an earlier version of this method in GaN, emission peaks were 0.15 to 0.9 eV too low, or 4 to 26% of its gap.", "O₂ is taken as no richer than at 1000 K and 1 bar, and all else is at 0 K. With the Fermi level less than 1.51 eV below the conduction-band bottom its energy is below zero, so it would form until it had pushed the Fermi level back.", "The supercell's shape and volume were held, and the strain around this Ca reaches its images, so the formation energies may be too high or too low.", "HSE06 often makes so wide a gap too narrow, by a few tenths of an eV or, in the widest, by over 2 eV, so levels may lie further from one edge or both than is given, and one just inside the true gap may be missed. The edges' error also passes into the formation energies of charged states, and of those with a shallow or localised carrier.", "The chemical potentials rest on energies at 0 K in r²SCAN, by our DFT code, of the elements, the host and any competing phases, each relaxed within its symmetry and searched for lower magnetic states in small cells. Those phases were picked from lists of known and predicted crystals by earlier calculations and learned potentials' estimates, so one may have been missed. Unmeasured cells that seem to be only the host with a little of the guest weren't counted.", "The formation energy depends only on the difference between the two chemical potentials, and other pairs may give the same.", "Between the charges 0 and −2 this Ca's Bader charge changes by only 0.03 e, so the carriers that make that difference probably lie mostly on the host's atoms."], "on HSE06": ["Our DFT code then relaxed the perfect cell and four of the defect's structures in HSE06, on the same lattice. The perfect cell's atoms moved by up to 0.02 Å, which gained 0.09 eV, and the defect's structures were given the same moves beforehand. The valence-band top and the gap of 4.20 eV are HSE06's by our DFT code for the crystal's own cell, whose atoms were relaxed likewise, but on a k-mesh and with its symmetry kept. That widened the gap by 0.03 eV.", "At each structure's end our DFT code searched for a lower electronic state, with the net spin free. The atoms were held in that search, so it can miss a state that is lower only once they have moved. For the states that count it found none more than 0.03 eV lower.", "With r²SCAN, VASP also relaxed the states that are stable or nearly so in a larger supercell, of 96 atoms whose images lie 12.4 Å apart, and corrected them likewise. That changed their energies by +0.25 eV at 0, −0.03 eV at −1 and −0.06 eV at −2. HSE06 wasn't run in that cell, and its energies at those charges are given the same changes. A still larger cell might move a level by up to as much again, either way. Any other charge takes the change of the nearest one that was repeated without a trapped carrier. Where its own hole is spread and not trapped, that state takes the change of the one without it.", "As the Fermi level rises through the gap, the defect's charge goes from 0 to −2. (0/−2) lies 1.20 eV above the valence-band top and 3.00 eV below the conduction-band bottom. It takes more than one electron at once (negative U), and there the charge −1 lies 0.35 eV higher. No positive state was found to be stable in the gap.", "Counting from the valence-band top, the study from r²SCAN's energies, in HSE06's gap of 4.17 eV on r²SCAN's structure, has (0/−2) at 1.26 eV.", "At a charge of −2, it has 6 O at 2.25 to 2.73 Å, where Te had 4 O at 1.87 to 2.12 Å, and lies 0.4 Å off the site.", "The defect's own relaxation in HSE06 gained 0.05 eV at 0, 0.04 eV at −1 and 0.02 eV at −2.", "The following capture's numbers are only for information, and aren't settled, since one of its two states isn't counted as stable. At a charge of 0 the defect can capture an electron from the conduction-band bottom, which frees 2.65 eV. The atoms then move, by 5.0 amu^½ Å in mass-weighted distance, and give 1.66 eV to phonons, so the emission peaks at 0.99 eV. Of that relaxation, 0.27 eV is the correction for the cell's size, mostly for the ions' polarisation beyond it. The motion and its forces are only those within the cell. By the forces that set off that motion, the phonons' mean energy is 59 meV, and so the Huang–Rhys factor is 28. That makes the band 0.74 eV wide at half its height in the cold, and 0.82 eV at 300 K. The two states' parabolas cross 0.15 eV up, which is the classical barrier to capture without light. Any error in HSE06's gap passes into these energies. This capture is at the level (0/−1), 1.55 eV above the valence-band top and 2.65 eV below the conduction-band bottom. That isn't among the levels above, since the state at a charge of −1 misses being stable by 0.35 eV where it comes nearest.", "HSE06 often makes so wide a gap too narrow, by a few tenths of an eV or, in the widest, by over 2 eV, so levels may lie further from one edge or both than is given, and one just inside the true gap may be missed."], "on DD-RSH-CAM": ["Our DFT code then relaxed the perfect cell and four of the defect's structures in DD-RSH-CAM, on the same lattice. The perfect cell's atoms moved by up to 0.05 Å, which gained 0.74 eV, and the defect's structures were given the same moves beforehand. The valence-band top and the gap of 4.97 eV are DD-RSH-CAM's by our DFT code for the crystal's own cell, whose atoms were relaxed likewise, but on a k-mesh and with its symmetry kept. That widened the gap by 0.08 eV. DD-RSH-CAM's share of exact exchange falls from 100% at short range to 20% at long range, which is the inverse of the crystal's electronic permittivity, and is half way between at 0.4 Å.", "At each structure's end our DFT code searched for a lower electronic state, with the net spin free. The atoms were held in that search, so it can miss a state that is lower only once they have moved. For the states that count it found none more than 0.03 eV lower.", "With r²SCAN, VASP also relaxed the states that are stable or nearly so in a larger supercell, of 96 atoms whose images lie 12.4 Å apart, and corrected them likewise. That changed their energies by +0.25 eV at 0, −0.03 eV at −1 and −0.06 eV at −2. DD-RSH-CAM wasn't run in that cell, and its energies at those charges are given the same changes. A still larger cell might move a level by up to as much again, either way. Any other charge takes the change of the nearest one that was repeated without a trapped carrier. Where its own hole is spread and not trapped, that state takes the change of the one without it.", "As the Fermi level rises through the gap, the defect's charge goes from 0 to −2. (0/−2) lies 1.65 eV above the valence-band top and 3.32 eV below the conduction-band bottom. It takes more than one electron at once (negative U), and there the charge −1 lies 0.45 eV higher. No positive state was found to be stable in the gap.", "Counting from the valence-band top, the study from r²SCAN's energies, in HSE06's gap of 4.2 eV, has (0/−2) at 1.26 eV. That puts (0/−2) 2.91 eV below HSE06's conduction-band bottom.", "At a charge of −2, it has 4 O at 2.22 to 2.27 Å, where Te had 4 O at 1.85 to 2.10 Å, and lies 0.4 Å off the site. At a charge of 0, it has 5 O at 2.24 to 2.74 Å, where Te had 4 O at 1.85 to 2.10 Å (of which 1 O is now 2.84 Å away), and lies 0.5 Å off the site, and one O atom has moved 1.1 Å away from the defect's site.", "The defect's own relaxation in DD-RSH-CAM gained 0.25 eV at 0, 0.09 eV at −1 and 0.04 eV at −2.", "The following capture's numbers are only for information, and aren't settled, since one of its two states isn't counted as stable. At a charge of 0 the defect can capture an electron from the conduction-band bottom, which frees 2.87 eV. The atoms then move, by 5.6 amu^½ Å in mass-weighted distance, and give 1.79 eV to phonons, so the emission peaks at 1.08 eV. Of that relaxation, 0.27 eV is the correction for the cell's size, mostly for the ions' polarisation beyond it. The motion and its forces are only those within the cell. By the forces that set off that motion, the phonons' mean energy is 55 meV, and so the Huang–Rhys factor is 33. That makes the band 0.74 eV wide at half its height in the cold, and 0.83 eV at 300 K. The two states' parabolas cross 0.16 eV up, which is the classical barrier to capture without light. Any error in DD-RSH-CAM's gap passes into these energies. This capture is at the level (0/−1), 2.10 eV above the valence-band top and 2.87 eV below the conduction-band bottom. That isn't among the levels above, since the state at a charge of −1 misses being stable by 0.45 eV where it comes nearest. In that state, with one unpaired electron and 79% of the atoms' spin on two O and one Te, it has 6 O at 2.24 to 2.67 Å, where Te had 4 O at 1.85 to 2.10 Å, and lies 0.4 Å off the site, and one O atom has moved 0.7 Å off its site.", "In our tests on oxides of Zn, Cd or main-group metals, DD-RSH-CAM's gap was usually wider than the measured one, in nine of them by 0.7 eV on average. So this gap may be too wide, and levels may lie nearer one edge or both than is given."]}, "run_times": ["HSE06 single point, with a search for lower states, in our DFT code, 2 runs (48 atoms): 151 to 384 s each on 8 vCPUs (AMD EPYC, Intel Xeon).", "HSE06 relaxation, with a search for lower states, in our DFT code, 5 runs (48 atoms): 140 to 993 s each on 8 vCPUs (AMD EPYC, Intel Xeon).", "HSE06 band edges of the host in our DFT code (12 atoms): 13 s on 16 vCPUs (AMD EPYC).", "HSE06 relaxation of the host's own cell in our DFT code (12 atoms): 64 s on 8 vCPUs (Intel Xeon).", "HSE06 band edges of the host in our DFT code (12 atoms): 73 s on 8 vCPUs (Intel Xeon).", "DD-RSH-CAM single point, with a search for lower states, in our DFT code, 2 runs (48 atoms): 201 to 325 s each on 8 vCPUs (AMD EPYC).", "DD-RSH-CAM relaxation, with a search for lower states, in our DFT code, 5 runs (48 atoms): 189 to 2,740 s each on 8 vCPUs (AMD EPYC, Intel Xeon).", "DD-RSH-CAM band edges of the host in our DFT code (12 atoms): 32 s on 16 vCPUs (AMD EPYC).", "DD-RSH-CAM relaxation of the host's own cell in our DFT code (12 atoms): 380 s on 8 vCPUs (Intel Xeon).", "DD-RSH-CAM band edges of the host in our DFT code (12 atoms): 66 s on 8 vCPUs (AMD EPYC).", "HSE06 single point of a reference in our DFT code, 2 runs (1 to 3 atoms): 13 to 43 s each on 8 vCPUs (AMD EPYC).", "r²SCAN single point, with a search for lower states, in our DFT code, 3 runs (48 atoms): 25 to 118 s each on 8 vCPUs (AMD EPYC, Intel Xeon).", "r²SCAN single point of a reference in our DFT code, 2 runs (1 to 3 atoms): 3 to 10 s each on 8 vCPUs (AMD EPYC).", "G₀W₀ of the host in our DFT code (12 atoms): 9 s on 16 vCPUs (AMD EPYC).", "G₀W₀ of a doped supercell in our DFT code, 2 runs (48 atoms): 28 to 170 s each on 16 vCPUs (AMD EPYC, Intel Xeon)."]}